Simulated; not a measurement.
{"property": "energy of a planar fault", "host": "SiC", "host_structure": "zinc-blende", "fault": "intrinsic stacking fault on (1 1 1)", "series": ["The intrinsic stacking fault on (1 1 1) in zinc-blende crystals", "Planar faults in zinc-blende SiC"], "definition": "The energy is the excess over the perfect crystal, for each unit of the fault's area. A negative energy means that the faulted crystal lies below the perfect one.", "method": "r²SCAN, with plane waves and PAW, in a periodic cell of 40 atoms with no vacuum, and one fault in its 50 Å. The stacking defines the structure, so none was searched for. The atoms and the cell relaxed along the normal, keeping the threefold symmetry. The plane waves faded out smoothly about a cutoff of 390 eV, with Gaussian smearing of 0.01 eV, and energies are taken to zero width. It was relaxed on 9×9×1 k-points, and its energy is on 15×15×1. The DFT code's search for lower electronic states ran on each final structure, and included magnetic ones. HSE06, PBEsol and LDA repeated it as single points on r²SCAN's structures, at 390, 390 and 390 eV. The structures were scaled by 1.000 for PBEsol and 0.994 for LDA, which brings the pure host to that functional's own volume. HSE06 took the coarser mesh, and its energies add r²SCAN's change from that to the finer one. TASK gave band edges alone. There is no spin–orbit coupling, and no vibration or temperature. Neighbours are listed out to 2.30 Å, or to 1.22 times the nearest one's distance if that is more.", "known_errors": "Against measured intrinsic, I2 and single Shockley faults in 20 semiconductors, the median error was 10% (6 mJ/m²) in r²SCAN, 11% in HSE06, 18% in PBEsol and 29% in LDA. r²SCAN missed by a factor of 1.7 to 4.6 in ZnO, where it was low, and in GaN, InN, BeO, ZnS and ZnSe, where it was high. Other stackings' energies weren't checked. Cells half as long again moved 14 faults' energies by 1.2 mJ/m² (0.5%) on average, and at most by 9 (2.5%).", "fault_energy_mJ_per_m2": {"r2SCAN": 17.1, "HSE06": 7.5, "PBEsol": -1.9, "LDA": 0.0}, "agreement": "A method is within 2 of zero, so the sign is unsure. They span 19, or 287% of their mean size.", "beyond_DFT": {"about": "The random-phase approximation on r²SCAN's orbitals, in the DFT code, for unrelaxed and evenly spaced layers in a cell of 16 atoms, on 11×11×2 k-points, at 570 eV with screening to 300. The estimate adds its difference from r²SCAN there to r²SCAN's relaxed energy. On 19 measured faults such estimates had a median error of 16% (4 mJ/m²), against about 10% for r²SCAN.", "in_that_cell_mJ_per_m2": {"r2SCAN": 18.5, "RPA": 27.7}, "RPA_estimate_mJ_per_m2": 26.2}, "band_edges": {"about": "These are one-electron levels of the repeated cell, with no exciton. Each shift is from the perfect crystal's edge, aligned by the atoms' potentials midway between faults, and a narrowing over the gap means that the bands overlap. r²SCAN looked for the edges at the crystal's valleys and along lines of the plane's zone, and the other functionals took its best k-points, which are in the cell's first two reciprocal vectors. A share is a level's within 4 Å of a fault's middle, where 15% of the atoms lie. A level that the fault binds weakly or repels depends on the faults' spacing, and on the field that their steps of potential leave between them. A shift away from the gap comes from the repetition, and a lone fault has none. Against 12 measured falls of an exciton's energy at stacking faults, HSE06's narrowing had a median error of 23% (0.03 eV). It was within 15% for six of seven faults in 4H-SiC and 78% too large for the (4,1) fault, and 31 to 52% too small in GaN, ZnO and GaAs. Other boundaries' levels weren't checked. Cells half as long again moved five narrowings by 0.02 eV (14%) on average, and more than doubled 3C-SiC's, which is polar.", "HSE06": {"perfect_gap_eV": 2.226, "narrowing_eV": 0.036, "last_filled_level": {"shift_eV": 0.064, "share_near_a_fault": 0.37, "k_in_the_plane": [0.0, 0.0]}, "first_empty_level": {"shift_eV": 0.028, "share_near_a_fault": 0.02, "k_in_the_plane": [0.5, 0.5]}}, "r2SCAN": {"perfect_gap_eV": 1.723, "narrowing_eV": 0.034, "last_filled_level": {"shift_eV": 0.06, "share_near_a_fault": 0.33, "k_in_the_plane": [0.0, 0.0]}, "first_empty_level": {"shift_eV": 0.026, "share_near_a_fault": 0.02, "k_in_the_plane": [0.5, 0.5]}}, "TASK": {"perfect_gap_eV": 1.994, "narrowing_eV": 0.043, "last_filled_level": {"shift_eV": 0.069, "share_near_a_fault": 0.31, "k_in_the_plane": [0.0, 0.0]}, "first_empty_level": {"shift_eV": 0.026, "share_near_a_fault": 0.02, "k_in_the_plane": [0.5, 0.5]}}, "agreement_on_the_narrowing": "The methods agree on the sign. They span 0.009, or 24% of their mean size."}, "rise_in_an_electron's_potential_energy_across_the_fault_towards_the_cation_face_eV": {"r2SCAN": 0.25, "HSE06": 0.254, "PBEsol": 0.243, "LDA": 0.243}, "at_the_fault_r2SCAN": {"energy_for_each_cell_of_the_plane_meV": 8.8, "area_of_that_cell_ang2": 8.22, "on_the_coarser_mesh_mJ_per_m2": 17.0, "expansion_along_the_normal_ang": 0.017, "before_relaxing_mJ_per_m2": 18.9, "layers_by_cubic_or_hexagonal_stacking": "ccccccccchhccccccccc", "nearest_inequivalent_atoms": [{"element": "C", "height_ang": -5.35, "stacking": "cubic", "neighbours_ang": "4 Si at 1.886", "bader_charge_e": -2.89}, {"element": "Si", "height_ang": -4.73, "stacking": "cubic", "neighbours_ang": "4 C at 1.886", "bader_charge_e": 2.89}, {"element": "C", "height_ang": -2.84, "stacking": "cubic", "neighbours_ang": "4 Si at 1.888", "bader_charge_e": -2.89}, {"element": "Si", "height_ang": -2.21, "stacking": "hexagonal", "neighbours_ang": "4 C at 1.889", "bader_charge_e": 2.88}, {"element": "C", "height_ang": -0.32, "stacking": "hexagonal", "neighbours_ang": "4 Si at 1.888", "bader_charge_e": -2.89}, {"element": "Si", "height_ang": 0.32, "stacking": "hexagonal", "neighbours_ang": "3 C at 1.887, 1 C at 1.892", "bader_charge_e": 2.89}, {"element": "C", "height_ang": 2.21, "stacking": "hexagonal", "neighbours_ang": "3 Si at 1.886, 1 Si at 1.892", "bader_charge_e": -2.89}, {"element": "Si", "height_ang": 2.83, "stacking": "cubic", "neighbours_ang": "4 C at 1.886", "bader_charge_e": 2.9}, {"element": "C", "height_ang": 4.72, "stacking": "cubic", "neighbours_ang": "4 Si at 1.886", "bader_charge_e": -2.89}, {"element": "Si", "height_ang": 5.35, "stacking": "cubic", "neighbours_ang": "4 C at 1.886", "bader_charge_e": 2.89}]}, "perfect_crystal_r2SCAN": {"space_group": "F-43m (216)", "unstrained_cell_to_which_the_indices_refer": {"a_ang": 4.356, "b_ang": 4.356, "c_ang": 4.356, "alpha": 90.0, "beta": 90.0, "gamma": 90.0}, "bulk_modulus_at_fixed_shape_and_sites_GPa": 227, "unstrained_gap_eV": 1.72, "atoms": [{"element": "C", "neighbours_ang": "4 Si at 1.886", "bader_charge_e": -2.89}, {"element": "Si", "neighbours_ang": "4 C at 1.886", "bader_charge_e": 2.89}]}, "structure_r2SCAN": {"space_group": "P3m1 (156)", "cell_ang": [[3.08, 0.0, 0.0], [1.54, 2.668, 0.0], [0.0, 0.0, 50.321]], "atoms_ang": ["Si 0.000 0.000 -0.009", "C 0.000 0.000 1.878", "Si 3.080 1.779 2.506", "C 3.080 1.779 4.393", "Si 1.540 0.889 5.022", "C 1.540 0.889 6.909", "Si 0.000 0.000 7.537", "C 0.000 0.000 9.424", "Si 3.080 1.779 10.052", "C 3.080 1.779 11.939", "Si 1.540 0.889 12.567", "C 1.540 0.889 14.454", "Si 0.000 0.000 15.083", "C 0.000 0.000 16.970", "Si 3.080 1.779 17.598", "C 3.080 1.779 19.485", "Si 1.540 0.889 20.113", "C 1.540 0.889 21.999", "Si 0.000 0.000 22.632", "C 0.000 0.000 24.524", "Si 1.540 0.889 25.156", "C 1.540 0.889 27.047", "Si 0.000 0.000 27.675", "C 0.000 0.000 29.561", "Si 3.080 1.779 30.190", "C 3.080 1.779 32.077", "Si 1.540 0.889 32.705", "C 1.540 0.889 34.592", "Si 0.000 0.000 35.220", "C 0.000 0.000 37.107", "Si 3.080 1.779 37.735", "C 3.080 1.779 39.622", "Si 1.540 0.889 40.251", "C 1.540 0.889 42.138", "Si 0.000 0.000 42.766", "C 0.000 0.000 44.653", "Si 3.080 1.779 45.281", "C 3.080 1.779 47.168", "Si 1.540 0.889 47.796", "C 1.540 0.889 49.683"]}, "run_times": ["r²SCAN relaxation of the perfect crystal, in the DFT code (2 atoms): 8 s on 8 vCPUs (AMD EPYC).", "r²SCAN relaxation of a fault, with single points of it and of the perfect crystal, in the DFT code (40 atoms): 77 s on 16 vCPUs (AMD EPYC).", "HSE06 single points on r²SCAN's structures, in the DFT code (40 atoms): 305 s on 16 vCPUs (Intel Xeon).", "PBEsol search for the perfect crystal's volume, in the DFT code (2 atoms): 3 s on 8 vCPUs (AMD EPYC).", "PBEsol single points on r²SCAN's structures, in the DFT code (40 atoms): 187 s on 16 vCPUs (Intel Xeon).", "LDA search for the perfect crystal's volume, in the DFT code (2 atoms): 4 s on 8 vCPUs (AMD EPYC).", "LDA single points on r²SCAN's structures, in the DFT code (40 atoms): 42 s on 16 vCPUs (AMD EPYC).", "TASK single points on r²SCAN's structures, in the DFT code (40 atoms): 172 s on 16 vCPUs (Intel Xeon).", "r²SCAN single points with the RPA's energy, on short unrelaxed cells, in the DFT code (16 atoms): 1,275 s on 32 vCPUs (Intel Xeon)."]}